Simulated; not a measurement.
{"formula": "NbNiPd2", "space_group": "Pmmn", "property": "optical response and colour of a metal", "method": {"name": "r²SCAN", "program": "dft", "known_error": "In our tests on 21 metals, its reflectance near 633 nm missed the measured one by 4 percentage points in the median, but by 19 to 28 in copper, TiN and AuAl₂, and in an earlier test by 38 in VN."}, "notes": ["The spectrum is that of independent particles, without local fields or spin–orbit coupling. The free electrons' damping isn't calculated, but taken as 0.1 eV. The transitions between bands are smeared by 0.1 eV, and their lifetimes, which would smooth peaks and dips, are left out.", "A reflectance is a flat surface's at normal incidence, and the colour is that of its mirror reflection in daylight. They and ε are means over polarisations. The film is free-standing and has that mean ε, and the sunlight is AM1.5G. The sphere is far smaller than the wavelength, and a value for a range is a mean over photon energy.", "The lowest plasmon is taken as the first energy at which ε₁ rises through zero with an ε₂ under 2, or under 5 if that zero is sharp. The strongest peak of energy loss can lie far higher. Over 8 eV ε₁ often grazes zero, so the plasmon can be many eV wide, and another zero could have counted. Its energy hasn't been tested against measurement."], "values": {"unscreened_plasma_energy_of_free_electrons_eV": 3.75, "least_unscreened_plasma_energy_over_polarisations_eV": 3.18, "polarisation_of_plasmon_and_onset": "along b", "lowest_plasmon_eV": 9.51, "interband_onset_eV": null, "reflectance_percent": {"450 nm": 60, "550 nm": 59, "633 nm": 60, "650 nm": 60}, "permittivity_at_633_nm": {"ε1": 8.2, "ε2": 37}, "interband_ε2": {"0.5 eV": 38, "0.75 eV": 29, "1 eV": 29, "1.25 eV": 29, "1.5 eV": 35, "2 eV": 36, "3 eV": 28, "5 eV": 9.9}, "colour_CIELAB": {"L*": 82, "a*": 1, "b*": 0, "C*": 1}, "sunlight_absorbed_by_an_opaque_piece_percent": 41, "daylight_through_a_10_nm_film_percent": 12, "width_of_hyperbolic_range_eV": 0.0, "absorption_of_a_small_sphere_in_water_um2_per_um3": {"400 to 700 nm": 8.3, "700 to 1350 nm": 3.0}, "mean_interband_ε2_from_800_to_2500_nm": 31}, "structure": {"origin_choice": 2, "cell": {"a": 4.436, "b": 5.36, "c": 4.807}, "sites": [["Nb", "2a", 0.25, 0.25, 0.1431], ["Ni", "2b", 0.25, 0.75, 0.1591], ["Pd", "4e", 0.25, 0, 0.6651]], "relaxed_in": "r²SCAN", "starting_structure": "a calculated one from the Alexandria database"}, "ground_state": {"method": "r²SCAN", "program": "dft", "energy_above_hull_meV_per_atom": 36, "magnetic_order": "none"}, "notes_on_the_results": {"notes": ["The free electrons' plasma energy is 3.75 eV (3.9 along a, 4.1 along b and 3.2 along c). The plasmon is given for light polarised along b, where the crystal conducts best. That polarisation's ε₁ first rises through zero at 0.62 eV, but with an ε₂ of 40 that is too damped to count as a plasmon. The lowest zero that is sharp, or has little loss, is the plasmon at 9.51 eV.", "Up to 8 eV, the mean ε₂ of the transitions between bands has a local peak of 37 at 1.8 eV. For light polarised along b, the ε₂ of the transitions between bands is already over 1 at 0.3 eV, the lowest energy that is looked at, so no onset is given. A clear window, in which it stays under 1 just above the plasmon, is looked for only where the plasmon lies under 5 eV.", "At 633 nm, depending on the polarisation, it reflects 58% along a, 62% along b and 61% along c, a contrast of 4 points.", "The absorption of a small sphere of it in water has no strong, clear peak between 0.5 and 5 eV, but rises to 53 μm² per μm³ by 5 eV. The sphere's plasmon needs ε₁ near −3.5 and a small ε₂.", "From 2.26 eV to 3.04 eV, ε₁ is negative for one polarisation and positive for another, and that is the widest of several such stretches. But to count as hyperbolic it has to be larger in size than ε₂ in both, and no such range is 0.05 eV wide. Within that stretch it comes nearest at 2.49 eV, where ε is 4.3 + 30i along a, −5.3 + 31i along b and 4.6 + 28i along c."]}, "run_times": {"this_property": ["r²SCAN single point with independent-particle optics (8 atoms, 504 k-points, 252-point k-mesh for the optics, 144 bands, k·p interpolation between the k-points): 2.0 min on 4 vCPUs (AMD EPYC)."]}}